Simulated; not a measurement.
{"formula": "ZrTa", "space_group": "P4/nmm", "property": "relaxed structure and formation energy", "method": {"name": "r²SCAN", "program": "dft", "known_error": "On alloys and other crystals with few anions or none in our tests, it missed measured formation enthalpies by 0.05 eV per atom and volumes by 1.5% on average. Its competing phases and elements may have used any of our builds. Put on one zero, their energies agreed within 0.13 meV per atom in nine of ten, but about one magnetic run in fifty ended in another state."}, "notes": ["A learned potential took the relaxation's first steps, and DFT finished it. No distortion of lower symmetry was looked for, except any that an order of spins or orbitals brings, so the crystal may be unstable against one.", "The values with spin–orbit coupling rest on a further run, with no atom moved. All the others leave it out.", "The hull is built from a list of measured and predicted phases of these elements, in the same method. Most of those were relaxed by a learned potential and then loosely by DFT, which in a few left the potential's cell as it was.", "In our tests the cohesive energies of 22 transition metals missed by 0.4 eV per atom on average, and a compound carries its elements' errors in proportion.", "The states at the Fermi level are averaged over about 0.1 eV.", "The formation energy is relative to ω-Zr (lower in r²SCAN than its usual form) and bcc Ta.", "Our list of phases has no other structure of this formula, so none was compared."], "structure": {"origin_choice": 2, "cell": {"a": 3.377, "c": 7.219}, "sites": [["Zr", "2c", 0.25, 0.25, 0.1456], ["Ta", "2c", 0.25, 0.25, 0.5994]], "relaxed_in": "r²SCAN", "before_relaxation": {"source": "a calculated one from the Alexandria database", "space_group": "P4/nmm", "origin_choice": 2, "cell": {"a": 3.397, "c": 7.164}, "sites": [["Zr", "2c", 0.25, 0.25, 0.1444], ["Ta", "2c", 0.25, 0.25, 0.6005]]}}, "values": {"formation_energy_eV_per_atom": 0.096, "energy_above_hull_meV_per_atom": 101, "cohesive_energy_eV_per_atom": 6.73, "band_gap_eV": 0.0, "states_at_fermi_level_per_eV_per_atom": 1.23, "unenhanced_sommerfeld_coefficient_mJ_per_K2_per_mol_of_atoms": 2.91, "density_g_per_cm3": 10.98, "volume_Å3_per_atom": 20.58, "magnetic_order": "none", "formation_energy_with_spin_orbit_eV_per_atom": 0.096, "band_gap_with_spin_orbit_eV": 0.0, "states_at_fermi_level_with_spin_orbit_per_eV_per_atom": 1.24, "dimensions_of_bonding": 3, "is_polar": false, "nearest_neighbours_Å": {"Ta–Ta": 2.79, "Zr–Ta": 3.01}, "neighbours": {"Zr": "5 Ta (4 at 3.01 and 1 at 3.28 Å) and 8 Zr (4 at 3.18 and 4 at 3.38 Å)", "Ta": "8 Ta (4 at 2.79 and 4 at 3.38 Å) and 5 Zr (4 at 3.01 and 1 at 3.28 Å)"}, "lowest_mixture_of_other_formulas": [{"formula": "Ta", "space_group": "P-42_1m", "share_of_atoms": 0.5, "formation_energy_eV_per_atom": -0.01, "lies_below_the_elements_reference": true, "structure_is_from": "the Materials Project"}, {"formula": "Zr", "share_of_atoms": 0.5}], "energy_above_that_mixture_meV_per_atom": 101}, "notes_on_the_results": {"notes": ["No lower state came from starting with parallel or opposed spins."]}, "run_times": {"relaxation_and_ground_state": ["The learned potential PET-MAD, first guess at the structure, which DFT may not use (4 atoms): 12 s on 4 vCPUs (AMD EPYC).", "r²SCAN single point, 16 runs: from 6 s (4 atoms, 486 k-points, light settings) to 17 s (8 atoms, 256 k-points, spin-polarised, light settings) on 4 vCPUs (AMD EPYC), summing to 3.0 min.", "r²SCAN single point (8 atoms, 256 k-points, spin-polarised, light settings): 12 s on 16 vCPUs (AMD EPYC).", "r²SCAN relaxation (4 atoms, 432 k-points, 7 steps): 13 s on 4 vCPUs (AMD EPYC).", "r²SCAN relaxation (4 atoms, 2,560 k-points, 6 steps): 13 s on 16 vCPUs (AMD EPYC).", "r²SCAN single point with band energies (4 atoms, 512 k-points, bands at 228 k-points): 13 s on 4 vCPUs (AMD EPYC).", "r²SCAN single point with density of states (4 atoms, 1,728 k-points): 15 s on 4 vCPUs (AMD EPYC).", "r²SCAN+SOC single point with density of states (4 atoms, 1,728 k-points): 13 s on 16 vCPUs (AMD EPYC).", "Together these used 26 vCPU-minutes."]}}